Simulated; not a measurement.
{"formula": "Ag2CuPSe4", "space_group": "I-4", "property": "phonon spectrum", "method": {"name": "harmonic phonons by finite displacements in r²SCAN", "program": "Our DFT code for the forces and phonopy 4.13 for the interpolation, with our own scripts for the force constants and sums", "known_error": "In our tests of r²SCAN, 11 of 136 crystals with a measured structure had an imaginary mode, and in 7 crystals whose lowest mode was at 20i to 73i cm⁻¹, VASP's lay within 9 cm⁻¹ of it."}, "notes": ["The force constants are from frozen waves at 4 distinct wavevectors, on a superlattice that is at least 11 Å across.", "The LO–TO splitting is from Born charges and ε∞ found by perturbation theory in our DFT code with r²SCAN.", "The optical frequencies at Γ are without the shift of the longitudinal modes.", "The zone's boundary is listed only where a wave doubles the cell.", "The dispersion's lines are in the reciprocal axes of the conventional cell, and run from Γ up to the wave that doubles the primitive cell. A point with * is interpolated, which is least sure for the lowest branches, and can make a real mode imaginary. At ζ = 0 the longitudinal modes have their shift for that direction. A mode with * that lies below the lowest calculated one may be the interpolation's own error.", "A negative frequency is an imaginary one.", "Wavevectors q are in the reciprocal axes of the conventional cell.", "The remaining notes are on the crystal's structure and ground state.", "r²SCAN puts Cu's and Ag's filled d levels too high, so such a compound's gap is typically 0.6 to 1.1 eV too narrow, and can close."], "caution": "Some of these results are doubtful; see the notes after them.", "structure": {"cell": {"a": 5.94, "c": 10.575}, "sites": [["Ag", "2a", 0, 0, 0], ["Ag", "2c", 0, 0.5, 0.25], ["Cu", "2b", 0, 0, 0.5], ["P", "2d", 0, 0.5, 0.75], ["Se", "8g", 0.202, 0.2648, 0.6273]], "relaxed_in": "r²SCAN", "starting_structure": "a calculated one from the Alexandria database"}, "values": {"has_imaginary_modes": true, "most_imaginary_frequency_cm-1": -12, "most_imaginary_at": "Γ", "highest_frequency_cm-1": 389, "optical_frequencies_at_gamma_cm-1": [-12, -12, 44, 59, 81, 81, 116, 116, 130, 148, 155, 155, 161, 165, 192, 192, 204, 207, 361, 361, 366], "highest_longitudinal_frequency_at_gamma_cm-1": 376, "frequencies_at_zone_boundary_cm-1": {"q = (0, 0, 1)": [19, 19, 35, 39, 39, 48, 77, 77, 98, 113, 124, 124, 148, 148, 150, 151, 184, 189, 191, 191, 207, 375, 379, 379], "q = (1/2, 0, 1/2)": [20, 28, 37, 40, 48, 62, 71, 77, 96, 100, 111, 128, 140, 149, 154, 164, 174, 191, 193, 199, 206, 363, 372, 382], "q = (1/2, 1/2, 0)": [26, 29, 34, 37, 41, 47, 67, 73, 103, 115, 125, 135, 137, 139, 151, 161, 179, 186, 194, 200, 206, 370, 380, 389]}, "dispersion_cm-1": {"(ζ, 0, 0)": {"ζ = 0": [-12, -12, 0, 0, 0, 44, 59, 81, 82, 116, 123, 130, 148, 155, 156, 161, 165, 192, 193, 204, 207, 361, 366, 372], "ζ = 1/12*": [-13, -9, 9, 12, 17, 45, 59, 80, 82, 115, 122, 130, 148, 154, 155, 162, 165, 192, 193, 204, 207, 362, 366, 373], "ζ = 1/4*": [5, 19, 25, 26, 43, 52, 63, 76, 81, 107, 118, 132, 146, 150, 154, 166, 168, 191, 193, 203, 207, 364, 365, 376], "ζ = 1/2*": [26, 31, 35, 39, 48, 62, 70, 79, 93, 97, 111, 132, 140, 149, 153, 165, 175, 191, 193, 199, 206, 365, 372, 380], "ζ = 3/4*": [26, 31, 36, 36, 44, 51, 74, 78, 100, 108, 120, 125, 140, 148, 155, 157, 182, 189, 192, 194, 206, 370, 378, 381], "ζ = 1": [19, 19, 35, 39, 39, 48, 77, 77, 98, 113, 124, 124, 148, 148, 150, 151, 184, 189, 191, 191, 207, 375, 379, 379]}, "(ζ, ζ, 0)": {"ζ = 0": [-12, -12, 0, 0, 0, 44, 59, 81, 82, 116, 123, 130, 148, 155, 156, 161, 165, 192, 193, 204, 207, 361, 366, 372], "ζ = 1/12*": [-13, -3, 12, 17, 24, 45, 60, 79, 82, 117, 119, 130, 147, 154, 155, 163, 166, 191, 193, 204, 207, 363, 366, 372], "ζ = 1/8*": [-13, 12, 18, 23, 35, 46, 61, 78, 82, 114, 117, 131, 147, 152, 154, 165, 167, 191, 193, 203, 207, 365, 366, 372], "ζ = 1/4*": [9, 27, 29, 34, 46, 59, 69, 72, 84, 102, 119, 133, 144, 148, 151, 167, 170, 191, 193, 202, 207, 367, 372, 375], "ζ = 3/8*": [24, 30, 32, 38, 46, 51, 67, 74, 97, 108, 122, 134, 140, 141, 150, 165, 175, 188, 193, 200, 207, 370, 376, 385], "ζ = 1/2": [26, 29, 34, 37, 41, 47, 67, 73, 103, 115, 125, 135, 137, 139, 151, 161, 179, 186, 194, 200, 206, 370, 380, 389]}, "(0, 0, ζ)": {"ζ = 0": [-12, -12, 0, 0, 0, 45, 59, 81, 81, 116, 116, 135, 148, 155, 155, 161, 165, 192, 192, 204, 207, 361, 361, 376], "ζ = 1/6*": [-13, -13, 13, 13, 18, 44, 60, 80, 80, 117, 117, 134, 148, 155, 155, 161, 166, 191, 191, 203, 207, 362, 362, 376], "ζ = 1/4*": [-13, -13, 17, 17, 26, 43, 60, 80, 80, 117, 117, 134, 148, 155, 155, 160, 167, 191, 191, 202, 208, 364, 364, 376], "ζ = 1/2*": [3, 3, 29, 29, 39, 45, 68, 79, 79, 120, 120, 129, 148, 152, 152, 157, 172, 191, 191, 198, 208, 370, 370, 376], "ζ = 3/4*": [16, 16, 36, 36, 36, 48, 78, 78, 86, 121, 123, 123, 149, 150, 150, 153, 179, 191, 191, 194, 207, 375, 376, 376], "ζ = 1": [19, 19, 35, 39, 39, 48, 77, 77, 98, 113, 124, 124, 148, 148, 150, 151, 184, 189, 191, 191, 207, 375, 379, 379]}}, "density_of_states": {"bin_width_cm-1": 20, "percent_of_modes": [2, 15, 8, 9, 4, 8, 7, 11, 7, 12, 6, 0, 0, 0, 0, 0, 0, 0, 10, 3], "percent_imaginary": 0.3}, "mean_frequency_cm-1": null, "zero_point_energy_meV_per_atom": null, "vibrational_entropy_J_per_K_mol_atoms": null, "isochoric_heat_capacity_J_per_K_mol_atoms": null}, "ground_state": {"method": "r²SCAN", "program": "our DFT code", "energy_above_hull_meV_per_atom": 13, "magnetic_order": "none"}, "notes_on_the_results": {"notes": ["There are imaginary modes at 1 of the 4 wavevectors that were calculated. The lowest calculated mode is 12i cm⁻¹ at Γ. It has 59% of its kinetic energy on Ag and 33% on Se, and moves the atoms mostly perpendicular to c. Ag moves furthest. So the crystal would probably distort at 0 K, unless zero-point motion prevents it. Heat can make such a structure stable, which harmonic phonons can't show.", "The sums over the modes don't count as values, since they need every mode to be real. With every imaginary mode, which is 0.3% of all, taken as a real one of the same size, the sums over the zone give a mean frequency of 146 cm⁻¹, a zero-point energy of 27.1 meV per atom, and at 298 K an entropy of 41.8 and a heat capacity of 23.5 J/(K·mol of atoms). The lowest gap in the spectrum runs from 208 to 361 cm⁻¹."]}, "run_times": {"this_property": ["Our DFT code, r²SCAN single point (8 atoms, 288 k-points): 36 s on 4 vCPUs (AMD EPYC).", "Our DFT code, r²SCAN single point, 58 runs: from 18 s (8 atoms, 288 k-points) to 1.7 min (16 atoms, 144 k-points) on 16 vCPUs, summing to 37 min.", "Our DFT code, r²SCAN DFPT permittivity and Born charges with their ground state (8 atoms, 200 k-points, further k-points of its own for the field's response): 64 s on 16 vCPUs (AMD EPYC).", "phonopy, phonon spectrum and thermal properties from given force constants (8 atoms): 2 s on 4 vCPUs (AMD EPYC).", "phonopy, phonon density of states from given force constants (8 atoms): 2 s on 4 vCPUs (AMD EPYC).", "phonopy, phonon dispersion from given force constants (8 atoms): 2 s on 4 vCPUs (AMD EPYC).", "Together these used 10 vCPU-hours."]}}